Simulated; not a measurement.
{"formula": "La2AlSe", "space_group": "Cmcm", "property": "Bader charges", "method": {"name": "r²SCAN+rVV10, with Bader's analysis of the density", "program": "our DFT code", "known_error": "In our tests on over 100 crystals, our DFT code's and VASP's mean charges of an element differed by 0.01 e in the median, and by about 0.3 e at most, in perchlorates, where our DFT code's match a calculation with all the electrons."}, "notes": ["Sites are numbered by element in the order of the structure's list, and are given only where an element's atoms differ by 0.05 e or more.", "A Bader charge is not an oxidation state: in a salt it's usually smaller, and in an alloy it also counts how the atoms share the space.", "Our own script averages the atoms' charges, and gives any maximum of the density on a bond between two like atoms of a non-metal or metalloid to those atoms.", "Electrons between the atoms, as in an electride, count as an atom's unless the density has a maximum there."], "structure": {"cell": {"a": 4.489, "b": 24.265, "c": 4.293}, "sites": [["La", "4c", 0, 0.068, 0.25], ["La", "4c", 0, 0.3161, 0.25], ["Al", "4c", 0, 0.466, 0.25], ["Se", "4c", 0, 0.1922, 0.25]], "relaxed_in": "r²SCAN+rVV10", "starting_structure": "a calculated one from the Alexandria database"}, "values": {"mean_charges_e": {"La": 1.36, "Al": -1.21, "Se": -1.52}, "charges_of_unlike_sites_e": {"La1": 1.22, "La2": 1.5}, "mean_basin_volumes_Å3": {"La": 25.9, "Al": 31.0, "Se": 34.0}}, "ground_state": {"method": "r²SCAN+rVV10", "program": "our DFT code", "energy_above_hull_meV_per_atom": 47, "magnetic_order": "none"}, "run_times": {"this_property": ["Our DFT code, r²SCAN+rVV10 single point with Bader charges (8 atoms, 384 k-points): 17 s on 16 vCPUs (AMD EPYC)."]}}